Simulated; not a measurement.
{"formula": "LiY(CN2)2", "space_group": "Pbcn", "property": "dielectric response", "method": {"name": "r²SCAN perturbation theory, at 0 K", "program": "dft", "known_error": "In our tests against measurements, in r²SCAN, electronic permittivities of main-group and closed-shell compounds were typically 4% too high (65 crystals)."}, "notes": ["The indices and the reflectance, at normal incidence, hold well below the gap and above the vibrations, and the polarisability is by Clausius and Mossotti's relation. A single permittivity is a mean over directions, and the single index and the reflectance follow from the mean electronic permittivity. The principal indices are listed lowest first, and the birefringence is their spread.", "Tensors have x along a and y in the plane of a and b, and a Born tensor is that of the atom at its site's listed position, with a row for each direction of the field. An element's sites are numbered in the structure's order.", "The listed frequencies are harmonic, at Γ and transverse, with each degenerate set given once, and a negative one is imaginary. Stability away from Γ wasn't calculated.", "The remaining notes are on the crystal's structure and ground state.", "The gap in r²SCAN is typically 20 to 30% too narrow, by our tests."], "caution": "Some of these results are doubtful; see the notes after them.", "structure": {"cell": {"a": 9.826, "b": 7.037, "c": 6.069}, "sites": [["Li", "4c", 0, 0.0999, 0.25], ["Y", "4c", 0, 0.6398, 0.25], ["C", "8d", 0.2465, 0.1105, 0.5788], ["N", "8d", 0.1281, 0.3967, 0.0726], ["N", "8d", 0.1229, 0.1169, 0.5846]], "relaxed_in": "r²SCAN", "starting_structure": "a calculated one from the Materials Project"}, "values": {"static_permittivity": null, "electronic_permittivity": 3.61, "ionic_permittivity": null, "refractive_index": 1.9, "principal_refractive_indices": [1.688, 1.696, 2.256], "birefringence": 0.567, "reflectance_below_the_gap": 0.096, "electronic_polarisability_Å3_per_formula_unit": 11.6, "static_permittivity_tensor": null, "electronic_permittivity_tensor": [[5.09, 0, 0], [0, 2.85, 0], [0, 0, 2.88]], "born_charges_e": [{"site": "Li", "mean": 1.25, "tensor": [[1.55, 0, 0.06], [0, 1.1, 0], [0.01, 0, 1.11]]}, {"site": "Y", "mean": 4.19, "tensor": [[4.82, 0, -0.21], [0, 3.83, 0], [-0.02, 0, 3.92]]}, {"site": "C", "mean": 1.61, "tensor": [[4.77, -0.23, -0.2], [-0.9, 0.04, 0.04], [-0.58, 0.03, 0.01]]}, {"site": "N1", "mean": -2.28, "tensor": [[-4.09, 0.45, -0.4], [0.67, -1.22, -0.27], [-0.45, -0.3, -1.54]]}, {"site": "N2", "mean": -2.04, "tensor": [[-3.86, 0.68, 0.46], [0.7, -1.28, -0.26], [0.45, -0.26, -0.99]]}], "infrared_active_frequencies_cm-1": [-24, 30, 86, 118, 135, 139, 141, 179, 200, 202, 225, 237, 240, 272, 294, 297, 305, 323, 324, 341, 375, 417, 649, 650, 657, 661, 674, 688, 1332, 1332, 1335, 2057, 2069, 2086], "permittivity_that_each_adds": null, "other_optical_frequencies_cm-1": [30, 72, 91, 104, 107, 109, 123, 126, 126, 130, 142, 152, 157, 167, 169, 192, 212, 217, 229, 231, 262, 263, 272, 278, 281, 309, 310, 315, 321, 326, 327, 328, 334, 350, 353, 359, 382, 397, 418, 649, 651, 661, 661, 665, 666, 676, 678, 681, 684, 1332, 1333, 1333, 1336, 1342, 2046, 2061, 2065, 2075, 2253], "highest_polar_longitudinal_frequency_cm-1": 2251}, "ground_state": {"method": "r²SCAN", "program": "dft", "energy_above_hull_meV_per_atom": 15, "magnetic_order": "none"}, "notes_on_the_results": {"notes": ["The static permittivity is too unsure to count as a result. A polar vibration, at 24i cm⁻¹, is too near zero to tell whether the crystal would distort, since for such a vibration a real frequency under 37 cm⁻¹ can't be told from an imaginary one. From the electrons and the real vibrations alone, the static permittivity would be 18.2 along a, 11.1 along b and 12.5 along c, with a mean of 13.9. That leaves out a polar vibration that came out imaginary or at zero, so a real crystal's value may be far higher for a field along that vibration's dipole.", "The lowest optical vibration's kinetic energy is 56% N, 21% C and 15% Li, and the highest one's 69% C and 31% N.", "By site, the lowest vibration's kinetic energy is 32% N1, 24% N2, 21% C and 15% Li.", "The structure's symmetry forbids piezoelectricity.", "The remaining notes are on the crystal's structure and ground state.", "An estimate puts this formula's other structure higher. It rests on a stored DFT result in the DFT code's r²SCAN+rVV10, shifted by a fit to the scale of the DFT code's r²SCAN. Only the shift depends on a structure that a learned potential relaxed."]}, "run_times": {"this_property": ["r²SCAN DFPT Γ-point phonons, permittivity and Born charges with their ground state (32 atoms, 24 k-points, further k-points of its own for the field's response): 55 s on 16 vCPUs (AMD EPYC).", "r²SCAN DFPT Γ-point phonons with their ground state (32 atoms, 90 k-points): 2.0 min on 16 vCPUs (AMD EPYC).", "Together these used 47 vCPU-minutes."]}}